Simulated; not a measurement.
{"formula": "Ba3ScRu2O9", "space_group": "P-3m1", "property": "Mössbauer parameters", "of": {"nucleus": "99Ru"}, "method": {"name": "r²SCAN", "program": "dft", "known_error": "In our tests its isomer shifts missed 11 measured ones by 0.06 mm/s on average, of a range of 1.9."}, "notes": ["The parameters are for atoms at rest. Velocities are for the γ ray of 89.4 keV. The coupling is eQVzz, for the excited level's tabulated quadrupole moment Q of +231 mb (Stone, IAEA, INDC(NDS)-0833, 2021).", "The hyperfine field rests on the calculated magnetic order, leaves out its orbital and dipolar parts, which can be as large, and isn't given as a value. In our tests on two oxides, with parallel spins, it was 0.9 and 2.9 times the measured one.", "The isomer shift is against Ru metal, from the density at the nucleus by a straight line that is fitted to the measured shifts of 11 sites. Four of those are complex ions, which we calculated in salts of our own choice. We haven't compared this nucleus's calculated couplings with measured ones.", "The gradients are those of the magnetic state, whose order, uneven filling of the orbitals or slight distortion can give a site a gradient or an asymmetry that the structure's symmetry forbids.", "The gradient at Ru depends on how its open d shell is filled, which spin–orbit coupling, left out here, can change. In our tests on four salts of Fe with nearly degenerate d orbitals, the splittings were mostly 1.6 to 3 times too large.", "The remaining notes are on the crystal's structure and ground state.", "Without a U, r²SCAN can turn an insulating oxide or halide with moments into a metal.", "r²SCAN can give a metal moments that are too large, or that the real one lacks, and can choose the wrong order."], "caution": "Some of these results are doubtful; see the notes after them.", "values": {"sites": {"Ru": {"isomer_shift_mm_per_s": -0.17, "quadrupole_coupling_mm_per_s": -0.03, "contact_hyperfine_field_T": null}}}, "structure": {"cell": {"a": 5.727, "c": 7.021}, "sites": [["Ba", "1a", 0, 0, 0], ["Ba", "2d", "1/3", "2/3", 0.3311], ["Sc", "1b", 0, 0, 0.5], ["Ru", "2d", "1/3", "2/3", 0.833], ["O", "3e", 0.5, 0, 0], ["O", "6i", 0.1723, 0.8277, 0.6737]], "relaxed_in": "r²SCAN", "starting_structure": "a calculated one from the Alexandria database"}, "ground_state": {"method": "r²SCAN", "program": "dft", "energy_above_hull_meV_per_atom": 6, "magnetic_order": "antiferromagnetic", "kind_of_order_is_decided_in_this_method": false}, "notes_on_the_results": {"notes": ["At Ru, a coarser mesh of k-points changes the quadrupole coupling by 0.01 mm/s.", "So its gradient, in 10²¹ V/m², isn't given as a value: Vzz = −0.44 along c and η = 0.", "At Ru the calculation gives a contact hyperfine field of size 40.9 T.", "By Löwdin's projections, Ru's d orbitals hold 6.12 electrons, and dxy + dx²−y² − (dxz + dyz)/2 − dz² is −0.01, with z along the axis of Vzz. These counts move charge from anions to cations, so they compare only between sites with like neighbours, and to about 0.03 electron. A positive imbalance makes Vzz more positive, but uneven p orbitals, which aren't counted, often outweigh it.", "The remaining notes are on the crystal's structure and ground state.", "The magnetic order is undecided, since the lowest states are too close to rank with confidence.", "The Ru ions lie on a symmetry axis and, by a rough count from the net moment, may have their d level partly filled, and no run started from a Jahn–Teller distortion that alternates from ion to ion. So r²SCAN could have missed a gap that needs such a distortion, or an order of the orbitals or charges.", "The ground state leaves out spin–orbit coupling, which is strong on Ru, and can change or remove the moments, and with them the order and any gap."]}, "run_times": {"this_property": ["r²SCAN single point with electric field gradients, 2 runs (30 atoms, spin-polarised): 22 s (144 k-points) and 29 s (243 k-points) on 16 vCPUs (AMD EPYC).", "r²SCAN single point (30 atoms, 288 k-points, spin-polarised): 38 s on 16 vCPUs (AMD EPYC).", "Together these used 24 vCPU-minutes."]}}